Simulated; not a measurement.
{"formula": "AgCoS2", "space_group": "R-3m", "property": "phonon spectrum", "method": {"name": "harmonic phonons by finite displacements in r²SCAN", "program": "The DFT code for the forces and phonopy 4.13 for the interpolation, with our own scripts for the force constants and sums", "known_error": "In our tests of r²SCAN on insulators without moments, the highest optical frequency at Γ, without any longitudinal shift, was typically 1.3% from the measured one (91 crystals) and the entropy at 298 K 1.2% (62), with nine in ten within about 6 and 4%, but one soft polar mode was 30% too low."}, "notes": ["The force constants are from frozen waves at 8 distinct wavevectors, on a superlattice that is at least 13 Å across.", "The LO–TO splitting is from Born charges and ε∞ found by perturbation theory with r²SCAN.", "The optical frequencies at Γ are without the shift of the longitudinal modes.", "The sums over the modes are given whether or not the crystal survives to each temperature, and leave out anharmonicity and thermal expansion.", "An instability between the calculated wavevectors could be missed, as could a weak one to a uniform strain.", "The Debye temperature is that of a Debye spectrum with the same mean frequency, and can lie far from the usual one, which rests on the sound waves.", "The dispersion's lines are in the reciprocal axes of the conventional cell, and run from Γ up to the wave that doubles the primitive cell. A point with * is interpolated, which is least sure for the lowest branches, and can make a real mode imaginary. At ζ = 0 the longitudinal modes have their shift for that direction.", "Wavevectors q are in the reciprocal axes of the conventional cell.", "The remaining notes are on the crystal's structure and ground state.", "r²SCAN puts Cu's and Ag's filled d levels too high, so such a compound's gap is typically 0.6 to 1.1 eV too narrow, and can close."], "structure": {"cell": {"a": 3.349, "c": 21.201}, "sites": [["Ag", "3a", 0, 0, 0], ["Co", "3b", 0, 0, 0.5], ["S", "6c", 0, 0, 0.1125]], "relaxed_in": "r²SCAN", "starting_structure": "a calculated one from the Open Quantum Materials Database"}, "values": {"has_imaginary_modes": false, "highest_frequency_cm-1": 415, "optical_frequencies_at_gamma_cm-1": [70, 70, 219, 287, 287, 400, 401, 401, 407], "highest_longitudinal_frequency_at_gamma_cm-1": 408, "frequencies_at_zone_boundary_cm-1": {"q = (0, 0, 3/2)": [28, 28, 52, 52, 146, 161, 293, 293, 396, 396, 396, 415], "q = (0, 1/2, 1)": [32, 50, 126, 189, 234, 278, 313, 324, 359, 368, 374, 383], "q = (1/2, 0, 1/2)": [41, 52, 129, 186, 217, 287, 313, 341, 346, 367, 368, 381]}, "dispersion_cm-1": {"(ζ, 0, 0)": {"ζ = 0": [0, 0, 0, 70, 70, 219, 287, 287, 400, 401, 402, 407], "ζ = 3/8*": [43, 50, 107, 171, 219, 272, 289, 336, 360, 369, 372, 387], "ζ = 3/4": [44, 52, 117, 122, 180, 204, 301, 322, 372, 373, 389, 399], "ζ = 9/8*": [45, 48, 74, 96, 115, 188, 295, 302, 388, 390, 395, 410], "ζ = 3/2": [32, 50, 126, 189, 234, 278, 313, 324, 359, 368, 374, 383]}, "(ζ, ζ, 0)": {"ζ = 0": [0, 0, 0, 70, 70, 219, 287, 287, 400, 401, 402, 407], "ζ = 1/6*": [46, 48, 77, 155, 211, 215, 306, 318, 369, 372, 383, 391], "ζ = 1/4": [44, 44, 116, 210, 223, 272, 320, 327, 344, 362, 363, 378], "ζ = 1/3*": [39, 44, 129, 215, 267, 268, 320, 337, 340, 352, 358, 365], "ζ = 1/2": [32, 50, 126, 189, 234, 278, 313, 324, 359, 368, 374, 383]}, "(0, 0, ζ)": {"ζ = 0": [0, 0, 0, 70, 70, 222, 287, 287, 400, 401, 401, 408], "ζ = 3/8*": [9, 9, 42, 68, 68, 218, 288, 288, 399, 400, 400, 409], "ζ = 3/4*": [17, 17, 62, 62, 82, 204, 290, 290, 397, 398, 398, 412], "ζ = 9/8*": [24, 24, 56, 56, 119, 183, 292, 292, 396, 397, 397, 414], "ζ = 3/2": [28, 28, 52, 52, 146, 161, 293, 293, 396, 396, 396, 415]}}, "density_of_states": {"bin_width_cm-1": 25, "percent_of_modes": [0, 14, 3, 2, 4, 5, 2, 4, 8, 2, 2, 7, 8, 8, 15, 14, 2]}, "mean_frequency_cm-1": 245, "mean_frequency_by_element_cm-1": {"Ag": 84, "Co": 268, "S": 313}, "debye_temperature_of_the_mean_frequency_K": 469, "widest_gap_cm-1": 0, "zero_point_energy_meV_per_atom": 45.5, "vibrational_free_energy_meV_per_atom": {"50 K": 45, "100 K": 41, "200 K": 25, "298 K": 1, "600 K": -115, "1000 K": -327}, "vibrational_entropy_J_per_K_mol_atoms": {"50 K": 4.2, "100 K": 9.7, "200 K": 20.1, "298 K": 28.2, "600 K": 44.4, "1000 K": 56.9}, "isochoric_heat_capacity_J_per_K_mol_atoms": {"50 K": 5.5, "100 K": 11.0, "200 K": 18.7, "298 K": 21.7, "600 K": 24.1, "1000 K": 24.6}, "isochoric_specific_heat_at_298_K_J_per_g_K": 0.376, "mean_on_site_force_constant_N_per_m": {"Ag": 79, "Co": 279, "S": 198}, "rms_displacement_along_one_axis_at_298_K_Å": {"Ag": 0.157, "Co": 0.069, "S": 0.077}, "rms_displacement_along_one_axis_at_0_K_Å": {"Ag": 0.052, "Co": 0.036, "S": 0.045}, "rms_displacement_by_axis_at_298_K_Å": {"Ag": {"c": 0.079, "perpendicular to c": 0.184}, "Co": {"c": 0.074, "perpendicular to c": 0.067}, "S": {"c": 0.077, "perpendicular to c": 0.077}}}, "ground_state": {"method": "r²SCAN", "program": "dft", "energy_above_hull_meV_per_atom": 0, "magnetic_order": "none"}, "notes_on_the_results": {"notes": ["The zone's boundary is listed only where a wave doubles the cell. The softest mode there has 51% of its kinetic energy on S and 49% on Co, and moves the atoms mostly perpendicular to c.", "The spectrum has no gap wider than 6 cm⁻¹."]}, "run_times": {"this_property": ["r²SCAN single point, 7 runs (4 atoms, 800 k-points): 10 to 26 s each on 4 vCPUs (AMD EPYC), summing to 2.5 min.", "r²SCAN single point, 27 runs: from 11 s (8 atoms, 400 k-points) to 39 s (16 atoms, 200 k-points) on 16 vCPUs (AMD EPYC), summing to 10 min.", "r²SCAN DFPT permittivity and Born charges with their ground state (4 atoms, 432 k-points, further k-points of its own for the field's response): 31 s on 4 vCPUs (AMD EPYC).", "phonopy, phonon spectrum and thermal properties from given force constants (4 atoms): 2 s on 4 vCPUs (Intel Xeon).", "phonopy, phonon density of states from given force constants (4 atoms): 1 s on 4 vCPUs (Intel Xeon).", "phonopy, phonon dispersion from given force constants (4 atoms): 2 s on 4 vCPUs (Intel Xeon).", "Together these used 2.9 vCPU-hours."]}}